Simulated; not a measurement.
{"formula": "Sr2Pd4AuBi3", "space_group": "P-4m2", "property": "Mössbauer parameters", "of": {"nucleus": "197Au"}, "method": {"name": "r²SCAN+rVV10", "program": "dft", "known_error": "Those of linear gold(I) were 11 to 38% too small, and those of square-planar gold(III) up to 1.9 mm/s off, most of all where the measured one is near zero."}, "notes": ["Spin–orbit coupling is left out, which can move the gradients at and beside Au and Bi. In our tests it moved some heavy elements' by next to nothing, and Bi's in Bi₂Se₃ by over half."], "values": {"sites": {"Au": {"isomer_shift_mm_per_s": null, "quadrupole_splitting_mm_per_s": 1.3, "Vzz_1e21_V_per_m2": 12.3, "asymmetry": 0, "Vzz_axis": "along c"}}}, "structure": {"cell": {"a": 4.762, "c": 10.598}, "sites": [["Sr", "2g", 0, 0.5, 0.2531], ["Pd", "1a", 0, 0, 0], ["Pd", "1b", 0.5, 0.5, 0], ["Pd", "2g", 0, 0.5, 0.6212], ["Au", "1c", 0.5, 0.5, 0.5], ["Bi", "1d", 0, 0, 0.5], ["Bi", "2g", 0, 0.5, 0.8724]], "relaxed_in": "r²SCAN+rVV10", "starting_structure": "a calculated one from the Alexandria database"}, "ground_state": {"method": "r²SCAN+rVV10", "program": "dft", "energy_above_hull_meV_per_atom": 28, "magnetic_order": "none"}, "notes_on_the_results": {"notes": ["The parameters are for atoms at rest. Velocities are for the γ ray of 77.3 keV. The splitting has the sign of eQVzz, for the ground level's tabulated quadrupole moment Q of +547 mb (Stone, IAEA, INDC(NDS)-0833, 2021).", "At Au the isomer shift comes out as +2.31 mm/s.", "By Löwdin's projections in the DFT code, Au's d orbitals hold 9.76 electrons, and dxy + dx²−y² − (dxz + dyz)/2 − dz² is 0.00, with z along the axis of Vzz. These counts move charge from anions to cations, so they compare only between sites with like neighbours, and to about 0.03 electron. A positive imbalance makes Vzz more positive, but uneven p orbitals, which aren't counted, often outweigh it.", "The isomer shift is against a source in Pt, from the density at the nucleus by a straight line that is fitted to the measured shifts of 12 sites. It misses those by nearly a fifth of their range, so the shift isn't given as a value."]}, "run_times": {"this_property": ["r²SCAN+rVV10 single point with electric field gradients (10 atoms, 1,620 k-points): 3.9 min on 4 vCPUs (Intel Xeon).", "r²SCAN+rVV10 single point with electric field gradients on a coarser k-mesh as a check (10 atoms, 768 k-points): 35 s on 4 vCPUs (Intel Xeon).", "r²SCAN+rVV10 single point (10 atoms, 384 k-points): 61 s on 4 vCPUs (AMD EPYC).", "Together these used 22 vCPU-minutes."]}}